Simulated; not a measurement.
{"material": "monolayer Bi₂Se₃ on Rh(100)", "family": "contacts to monolayer semiconductors", "design": {"channel": "Bi2Se3", "contact": "Rh", "face": "(100)"}, "system": "monolayer Bi₂Se₃ on Rh(100)", "channel": "Bi₂Se₃", "contact": "Rh", "contact_structure": "fcc", "contact_face": "(100)", "method": "One unstrained sheet on a slab of the contact, relaxed in r²SCAN+rVV10 by our DFT code, with 0.1 eV of Gaussian smearing, from a structure that the learned potential PET-MAD had chosen and relaxed. The Fermi level and the electrostatic potential are from r²SCAN+rVV10 single points in our DFT code. The work of separation is from r²SCAN+rVV10 single points on the whole and its two parts, in our DFT code. The free sheet's HSE06 band edges, from our DFT code, with spin–orbit shifts from HSE06 runs with and without the coupling in our DFT code, are placed by the electrostatic potential at the sheet's innermost atoms. The values are the cells' weighted mean. The check against measurements used spin–orbit shifts from r²SCAN+rVV10 in VASP, and wasn't repeated with the shifts that are used here.", "check_against_measurements": {"summary": "Against published spectra of 18 monolayers on clean conductors (such as those of Bruix et al.), hole barriers were 0.20 eV off (root mean square, and 0.64 at worst), and the change from one channel to another 0.13 eV off, while three monolayer transistors' electron barriers (Xing et al. and Liu et al.) were 0.16 to 0.63 eV under the calculated ones. The change from one contact to another is much less sure: in those spectra it was 0.23 eV off, no better than predicting no change (0.20), and in devices, mostly of thicker flakes that were calculated as one sheet, it was 0.34 eV off against 0.42, a gain that rests on one laboratory's series, with only 5 of 14 large calculated changes measured at half their size or more. One more measured contact gave no result, as its relaxation didn't settle. A later comparison, with one spectrum each of MoSSe, WSSe, PtTe₂, phosphorene, arsenene and PbI₂ (such as that of Sakano et al.), was worse: their hole barriers were 0.38 eV off (0.73 for phosphorene), and a change of channel 0.41 eV, against 0.73 for predicting none. Beyond those, only the dichalcogenides of Mo and W, PtSe₂, InSe and GaSe were compared. The other properties, the metallic compounds and most of the other contacts weren't.", "properties": {"electron barrier": {"bar": "missed, with an error of 0.23 eV in a change of contact in spectra, against 0.20 for predicting no change, though it met the bar in devices and, over all the spectra, for a change of channel", "least_change_taken_as_resolved": "0.45 eV"}, "hole barrier": {"bar": "missed, with an error of 0.23 eV in a change of contact in spectra, against 0.20 for predicting no change, though it met the bar in devices and, over all the spectra, for a change of channel", "least_change_taken_as_resolved": "0.45 eV"}}, "failed": {"a barrier's change between two contacts, against spectra": "an error in a change of 0.23 eV, against a bar of 0.40 and 0.20 for predicting no change, though it beat that against devices"}}, "limits": "This is an ideal, clean and static contact to an undoped sheet, unlike a metal that is evaporated straight onto one. The free sheet's edges are moved rigidly, which leaves out the contact's screening of the gap and the mixing of their states. Barriers read from transistors can be far lower. Only pure Fe, Co and Ni have spin, and no charge density wave is looked for, though a contact's free top layer can relax into one. The sheet can shift one thin slab's work function by up to about 0.3 eV.", "caution": "Some of these results are doubtful; see the notes after them.", "definitions": "The electron barrier is the sheet's conduction edge less the Fermi level, and the hole barrier the Fermi level less its valence edge. The spacing is between the two facing planes of atoms. The work of separation parts the two without letting either relax.", "free_sheet": {"structure": "quintuple layer", "lattice_A": [4.129, 4.129], "ionisation_energy_eV": 6.283, "electron_affinity_eV": 5.511}, "values": {"electron_barrier_eV": -0.63, "hole_barrier_eV": 1.402, "work_function_of_slab_underside_eV": 5.217, "vacuum_level_change_on_adding_sheet_eV": -0.22, "rigid_work_of_separation_J_per_m2": 3.685, "spacing_between_outer_planes_A": 1.792}, "cells": [{"contact_thickness": "5 planes", "contact_strains": [-0.0007, -0.0384], "area_A2": 103.38, "weight": 0.5, "values": {"electron_barrier_eV": -0.638, "hole_barrier_eV": 1.41, "work_function_of_slab_underside_eV": 5.222, "vacuum_level_change_on_adding_sheet_eV": -0.229, "rigid_work_of_separation_J_per_m2": 4.028, "spacing_between_outer_planes_A": 1.726}, "largest_force_eV_per_A": 0.036, "structure_from_learned_potential": {"cell_A": [[-2.065, 10.729, 0.0], [-8.259, -7.152, 0.0], [0.0, 0.0, 31.138]], "symbols": ["Bi", "Bi", "Se", "Se", "Se", "Bi", "Bi", "Se", "Se", "Se", "Bi", "Bi", "Se", "Se", "Se", "Bi", "Bi", "Se", "Se", "Se", "Bi", "Bi", "Se", "Se", "Se", "Bi", "Bi", "Se", "Se", "Se", "Bi", "Bi", "Se", "Se", "Se", "Rh", "Rh", "Rh", "Rh", "Rh", "Rh", "Rh", "Rh", "Rh", "Rh", "Rh", "Rh", "Rh", "Rh", "Rh", "Rh", "Rh", "Rh", "Rh", "Rh", "Rh", "Rh", "Rh", "Rh", "Rh", "Rh", "Rh", "Rh", "Rh", "Rh", "Rh", "Rh", "Rh", "Rh", "Rh", "Rh", "Rh", "Rh", "Rh", "Rh", "Rh", "Rh", "Rh", "Rh", "Rh", "Rh", "Rh", "Rh", "Rh", "Rh", "Rh", "Rh", "Rh", "Rh", "Rh", "Rh", "Rh", "Rh", "Rh", "Rh", "Rh", "Rh", "Rh", "Rh", "Rh", "Rh", "Rh", "Rh", "Rh", "Rh", "Rh", "Rh", "Rh", "Rh", "Rh"], "positions_A": [[-8.69, 2.932, 22.504], [-6.4, 3.903, 18.765], [-8.652, 5.348, 20.349], [-8.666, 3.592, 16.467], [-6.63, 3.954, 24.037], [-10.692, 6.56, 22.529], [-8.828, 7.939, 18.804], [-10.678, 8.899, 20.523], [-10.33, 6.429, 16.946], [-8.654, 7.698, 24.084], [-6.509, 6.38, 22.542], [-4.721, 8.084, 18.762], [-6.608, 8.775, 20.822], [-6.716, 6.203, 16.429], [-4.503, 7.548, 24.098], [-8.712, 10.073, 22.575], [-6.264, 10.868, 18.804], [-8.683, 12.472, 20.554], [-7.532, 9.564, 16.288], [-6.549, 11.244, 24.095], [-2.504, 6.427, 22.514], [0.188, 7.497, 16.798], [-2.495, 8.735, 20.3], [-3.237, 6.874, 16.306], [-0.495, 7.733, 24.047], [-4.503, 10.106, 22.614], [-2.427, 11.182, 18.811], [-4.51, 12.378, 20.528], [-3.962, 10.445, 16.269], [-2.447, 11.322, 24.138], [-6.606, 13.592, 22.368], [-4.582, 14.796, 17.243], [-6.606, 15.965, 20.514], [-6.796, 13.109, 16.962], [-4.495, 14.844, 24.046], [-0.012, 0.02, 14.651], [-0.658, 3.558, 14.67], [-2.23, 1.487, 14.651], [-3.716, -0.706, 14.663], [-5.246, -2.911, 14.655], [-6.73, -5.049, 15.16], [-1.399, 7.136, 14.689], [-2.862, 4.944, 14.75], [-4.427, 2.874, 14.635], [-5.947, 0.742, 14.812], [-7.466, -1.443, 14.731], [-3.577, 8.614, 14.674], [-5.051, 6.422, 14.708], [-6.612, 4.284, 14.678], [-8.128, 2.112, 14.672], [-8.465, 3.934, 12.754], [-7.089, -3.219, 12.754], [-0.344, 1.788, 12.754], [-1.858, -0.358, 12.754], [-3.372, -2.503, 12.754], [-6.951, 6.08, 12.754], [-7.777, 0.358, 12.754], [-1.032, 5.364, 12.754], [-2.546, 3.219, 12.754], [-4.061, 1.073, 12.754], [-5.575, -1.073, 12.754], [-9.98, 1.788, 12.754], [-3.235, 6.795, 12.754], [-4.749, 4.649, 12.754], [-6.263, 2.503, 12.754], [-6.607, 4.292, 10.816], [-5.231, -2.861, 10.816], [-6.745, -5.007, 10.816], [-10.324, 3.576, 10.816], [-3.579, 8.583, 10.816], [-5.093, 6.437, 10.816], [-5.919, 0.715, 10.816], [-7.433, -1.43, 10.816], [-8.947, -3.576, 10.816], [-2.202, 1.43, 10.816], [-3.716, -0.715, 10.816], [-8.121, 2.146, 10.816], [-9.635, 0.0, 10.816], [-2.891, 5.007, 10.816], [-4.405, 2.861, 10.816], [-4.749, 4.649, 8.874], [-3.372, -2.503, 8.874], [-6.951, 6.08, 8.874], [-8.465, 3.934, 8.874], [-9.98, 1.788, 8.874], [-3.235, 6.795, 8.874], [-4.061, 1.073, 8.874], [-5.575, -1.073, 8.874], [-7.089, -3.219, 8.874], [-8.603, -5.364, 8.874], [-1.858, -0.358, 8.874], [-6.263, 2.503, 8.874], [-7.777, 0.358, 8.874], [-9.291, -1.788, 8.874], [-2.546, 3.219, 8.874], [-2.891, 5.007, 7.0], [-3.579, 8.583, 7.0], [-5.093, 6.437, 7.0], [-6.607, 4.292, 7.0], [-8.121, 2.146, 7.0], [-1.376, 7.152, 7.0], [-2.202, 1.43, 7.0], [-3.716, -0.715, 7.0], [-5.231, -2.861, 7.0], [-6.745, -5.007, 7.0], [0.0, 0.0, 7.0], [-4.405, 2.861, 7.0], [-5.919, 0.715, 7.0], [-7.433, -1.43, 7.0], [-0.688, 3.576, 7.0]]}, "structure_after_dft": {"cell_A": [[-2.065, 10.729, 0.0], [-8.259, -7.152, 0.0], [0.0, 0.0, 31.138]], "symbols": ["Bi", "Bi", "Se", "Se", "Se", "Bi", "Bi", "Se", "Se", "Se", "Bi", "Bi", "Se", "Se", "Se", "Bi", "Bi", "Se", "Se", "Se", "Bi", "Bi", "Se", "Se", "Se", "Bi", "Bi", "Se", "Se", "Se", "Bi", "Bi", "Se", "Se", "Se", "Rh", "Rh", "Rh", "Rh", "Rh", "Rh", "Rh", "Rh", "Rh", "Rh", "Rh", "Rh", "Rh", "Rh", "Rh", "Rh", "Rh", "Rh", "Rh", "Rh", "Rh", "Rh", "Rh", "Rh", "Rh", "Rh", "Rh", "Rh", "Rh", "Rh", "Rh", "Rh", "Rh", "Rh", "Rh", "Rh", "Rh", "Rh", "Rh", "Rh", "Rh", "Rh", "Rh", "Rh", "Rh", "Rh", "Rh", "Rh", "Rh", "Rh", "Rh", "Rh", "Rh", "Rh", "Rh", "Rh", "Rh", "Rh", "Rh", "Rh", "Rh", "Rh", "Rh", "Rh", "Rh", "Rh", "Rh", "Rh", "Rh", "Rh", "Rh", "Rh", "Rh", "Rh", "Rh"], "positions_A": [[-8.645, 2.71, 22.405], [-6.057, 3.887, 18.449], [-8.655, 5.162, 20.515], [-8.55, 3.634, 16.361], [-6.661, 3.682, 24.084], [-10.694, 6.36, 22.502], [-9.448, 8.397, 18.345], [-10.897, 8.668, 20.711], [-10.575, 6.377, 16.848], [-8.807, 7.558, 24.095], [-6.55, 6.212, 22.688], [-4.76, 7.856, 18.86], [-6.732, 8.414, 20.726], [-6.704, 6.202, 16.385], [-4.594, 7.487, 24.213], [-8.795, 9.898, 22.496], [-6.322, 10.617, 18.921], [-8.604, 12.356, 20.459], [-7.496, 9.497, 16.26], [-6.586, 10.979, 24.05], [-2.544, 6.224, 22.606], [0.131, 7.548, 16.83], [-2.469, 8.579, 20.213], [-3.2, 6.873, 16.276], [-0.404, 7.533, 24.06], [-4.557, 9.831, 22.608], [-2.312, 11.122, 19.007], [-4.516, 12.195, 20.352], [-3.938, 10.432, 16.225], [-2.468, 10.983, 24.032], [-6.689, 13.413, 22.42], [-4.954, 14.847, 17.593], [-6.688, 15.852, 20.821], [-6.812, 12.75, 16.832], [-4.561, 14.645, 24.075], [-0.003, 0.023, 14.649], [-0.685, 3.605, 14.608], [-2.208, 1.477, 14.602], [-3.721, -0.692, 14.638], [-5.22, -2.915, 14.599], [-6.773, -4.983, 15.168], [-1.39, 7.116, 14.65], [-2.857, 4.84, 15.033], [-4.415, 2.884, 14.592], [-5.968, 0.77, 15.033], [-7.432, -1.444, 14.702], [-3.579, 8.595, 14.648], [-5.031, 6.411, 14.656], [-6.628, 4.271, 14.788], [-8.143, 2.101, 14.573], [-8.465, 3.934, 12.742], [-7.089, -3.219, 12.742], [-0.344, 1.788, 12.742], [-1.858, -0.358, 12.742], [-3.372, -2.503, 12.742], [-6.951, 6.08, 12.742], [-7.777, 0.358, 12.742], [-1.032, 5.364, 12.742], [-2.546, 3.219, 12.742], [-4.061, 1.073, 12.742], [-5.575, -1.073, 12.742], [-9.98, 1.788, 12.742], [-3.235, 6.795, 12.742], [-4.749, 4.649, 12.742], [-6.263, 2.503, 12.742], [-6.607, 4.292, 10.812], [-5.231, -2.861, 10.812], [-6.745, -5.007, 10.812], [-10.324, 3.576, 10.812], [-3.579, 8.583, 10.812], [-5.093, 6.437, 10.812], [-5.919, 0.715, 10.812], [-7.433, -1.43, 10.812], [-8.947, -3.576, 10.812], [-2.202, 1.43, 10.812], [-3.716, -0.715, 10.812], [-8.121, 2.146, 10.812], [-9.635, 0.0, 10.812], [-2.891, 5.007, 10.812], [-4.405, 2.861, 10.812], [-4.749, 4.649, 8.879], [-3.372, -2.503, 8.879], [-6.951, 6.08, 8.879], [-8.465, 3.934, 8.879], [-9.98, 1.788, 8.879], [-3.235, 6.795, 8.879], [-4.061, 1.073, 8.879], [-5.575, -1.073, 8.879], [-7.089, -3.219, 8.879], [-8.603, -5.364, 8.879], [-1.858, -0.358, 8.879], [-6.263, 2.503, 8.879], [-7.777, 0.358, 8.879], [-9.291, -1.788, 8.879], [-2.546, 3.219, 8.879], [-2.891, 5.007, 7.009], [-3.579, 8.583, 7.009], [-5.093, 6.437, 7.009], [-6.607, 4.292, 7.009], [-8.121, 2.146, 7.009], [-1.376, 7.152, 7.009], [-2.202, 1.43, 7.009], [-3.716, -0.715, 7.009], [-5.231, -2.861, 7.009], [-6.745, -5.007, 7.009], [0.0, 0.0, 7.009], [-4.405, 2.861, 7.009], [-5.919, 0.715, 7.009], [-7.433, -1.43, 7.009], [-0.688, 3.576, 7.009]]}}, {"contact_thickness": "6 planes", "contact_strains": [-0.0007, -0.0384], "area_A2": 103.38, "weight": 0.5, "values": {"electron_barrier_eV": -0.622, "hole_barrier_eV": 1.394, "work_function_of_slab_underside_eV": 5.211, "vacuum_level_change_on_adding_sheet_eV": -0.211, "rigid_work_of_separation_J_per_m2": 3.341, "spacing_between_outer_planes_A": 1.858}, "largest_force_eV_per_A": 0.019, "structure_from_learned_potential": {"cell_A": [[-2.065, 10.729, 0.0], [-8.259, -7.152, 0.0], [0.0, 0.0, 32.966]], "symbols": ["Bi", "Bi", "Se", "Se", "Se", "Bi", "Bi", "Se", "Se", "Se", "Bi", "Bi", "Se", "Se", "Se", "Bi", "Bi", "Se", "Se", "Se", "Bi", "Bi", "Se", "Se", "Se", "Bi", "Bi", "Se", "Se", "Se", "Bi", "Bi", "Se", "Se", "Se", "Rh", "Rh", "Rh", "Rh", "Rh", "Rh", "Rh", "Rh", "Rh", "Rh", "Rh", "Rh", "Rh", "Rh", "Rh", "Rh", "Rh", "Rh", "Rh", "Rh", "Rh", "Rh", "Rh", "Rh", "Rh", "Rh", "Rh", "Rh", "Rh", "Rh", "Rh", "Rh", "Rh", "Rh", "Rh", "Rh", "Rh", "Rh", "Rh", "Rh", "Rh", "Rh", "Rh", "Rh", "Rh", "Rh", "Rh", "Rh", "Rh", "Rh", "Rh", "Rh", "Rh", "Rh", "Rh", "Rh", "Rh", "Rh", "Rh", "Rh", "Rh", "Rh", "Rh", "Rh", "Rh", "Rh", "Rh", "Rh", "Rh", "Rh", "Rh", "Rh", "Rh", "Rh", "Rh", "Rh", "Rh", "Rh", "Rh", "Rh", "Rh", "Rh", "Rh", "Rh", "Rh", "Rh", "Rh", "Rh", "Rh", "Rh"], "positions_A": [[-10.377, 0.336, 24.429], [-8.386, 1.508, 20.456], [-10.395, 2.739, 22.476], [-10.427, 0.49, 18.786], [-8.315, 1.485, 25.865], [-12.353, 3.983, 24.4], [-11.015, 5.41, 20.373], [-12.369, 6.253, 22.578], [-12.106, 3.218, 18.109], [-10.331, 5.158, 25.917], [-8.264, 3.882, 24.268], [-6.361, 5.174, 20.685], [-8.37, 6.267, 22.361], [-8.348, 3.91, 18.377], [-6.246, 5.114, 25.908], [-10.42, 7.506, 24.383], [-8.182, 8.787, 20.736], [-10.345, 9.922, 22.25], [-9.157, 7.485, 18.143], [-8.2, 8.769, 25.904], [-4.224, 3.88, 24.4], [-1.822, 4.408, 19.167], [-4.22, 6.22, 22.16], [-4.76, 4.632, 18.167], [-2.106, 5.041, 25.966], [-6.224, 7.516, 24.354], [-4.11, 8.582, 20.653], [-6.191, 9.946, 22.312], [-6.064, 7.59, 18.836], [-4.138, 8.585, 25.959], [-8.28, 11.068, 24.279], [-5.802, 12.499, 19.072], [-8.306, 13.523, 22.334], [-8.784, 10.774, 18.669], [-6.28, 12.311, 25.921], [0.083, 0.032, 16.71], [-0.721, 3.588, 16.686], [-2.216, 1.492, 16.624], [-3.716, -0.721, 16.625], [-5.217, -2.805, 16.661], [-6.723, -4.994, 16.574], [-1.372, 7.161, 16.535], [-2.883, 5.017, 16.66], [-4.396, 2.839, 16.623], [-5.874, 0.74, 16.522], [-7.476, -1.314, 16.783], [-3.529, 8.559, 16.687], [-5.107, 6.505, 16.692], [-6.629, 4.28, 16.647], [-8.103, 2.122, 16.575], [-8.465, 3.934, 14.693], [-7.089, -3.219, 14.693], [-0.344, 1.788, 14.693], [-1.858, -0.358, 14.693], [-3.372, -2.503, 14.693], [-6.951, 6.08, 14.693], [-7.777, 0.358, 14.693], [-1.032, 5.364, 14.693], [-2.546, 3.219, 14.693], [-4.061, 1.073, 14.693], [-5.575, -1.073, 14.693], [-9.98, 1.788, 14.693], [-3.235, 6.795, 14.693], [-4.749, 4.649, 14.693], [-6.263, 2.503, 14.693], [-6.607, 4.292, 12.759], [-5.231, -2.861, 12.759], [-6.745, -5.007, 12.759], [-10.324, 3.576, 12.759], [-3.579, 8.583, 12.759], [-5.093, 6.437, 12.759], [-5.919, 0.715, 12.759], [-7.433, -1.43, 12.759], [-8.947, -3.576, 12.759], [-2.202, 1.43, 12.759], [-3.716, -0.715, 12.759], [-8.121, 2.146, 12.759], [-9.635, 0.0, 12.759], [-2.891, 5.007, 12.759], [-4.405, 2.861, 12.759], [-4.749, 4.649, 10.814], [-3.372, -2.503, 10.814], [-6.951, 6.08, 10.814], [-8.465, 3.934, 10.814], [-9.98, 1.788, 10.814], [-3.235, 6.795, 10.814], [-4.061, 1.073, 10.814], [-5.575, -1.073, 10.814], [-7.089, -3.219, 10.814], [-8.603, -5.364, 10.814], [-1.858, -0.358, 10.814], [-6.263, 2.503, 10.814], [-7.777, 0.358, 10.814], [-9.291, -1.788, 10.814], [-2.546, 3.219, 10.814], [-2.891, 5.007, 8.874], [-3.579, 8.583, 8.874], [-5.093, 6.437, 8.874], [-6.607, 4.292, 8.874], [-8.121, 2.146, 8.874], [-1.376, 7.152, 8.874], [-2.202, 1.43, 8.874], [-3.716, -0.715, 8.874], [-5.231, -2.861, 8.874], [-6.745, -5.007, 8.874], [0.0, 0.0, 8.874], [-4.405, 2.861, 8.874], [-5.919, 0.715, 8.874], [-7.433, -1.43, 8.874], [-0.688, 3.576, 8.874], [-9.291, -1.788, 7.0], [-9.98, 1.788, 7.0], [-3.235, 6.795, 7.0], [-4.749, 4.649, 7.0], [-6.263, 2.503, 7.0], [-7.777, 0.358, 7.0], [-8.603, -5.364, 7.0], [-1.858, -0.358, 7.0], [-3.372, -2.503, 7.0], [-6.951, 6.08, 7.0], [-8.465, 3.934, 7.0], [-2.546, 3.219, 7.0], [-4.061, 1.073, 7.0], [-5.575, -1.073, 7.0], [-7.089, -3.219, 7.0]]}, "structure_after_dft": {"cell_A": [[-2.065, 10.729, 0.0], [-8.259, -7.152, 0.0], [0.0, 0.0, 32.966]], "symbols": ["Bi", "Bi", "Se", "Se", "Se", "Bi", "Bi", "Se", "Se", "Se", "Bi", "Bi", "Se", "Se", "Se", "Bi", "Bi", "Se", "Se", "Se", "Bi", "Bi", "Se", "Se", "Se", "Bi", "Bi", "Se", "Se", "Se", "Bi", "Bi", "Se", "Se", "Se", "Rh", "Rh", "Rh", "Rh", "Rh", "Rh", "Rh", "Rh", "Rh", "Rh", "Rh", "Rh", "Rh", "Rh", "Rh", "Rh", "Rh", "Rh", "Rh", "Rh", "Rh", "Rh", "Rh", "Rh", "Rh", "Rh", "Rh", "Rh", "Rh", "Rh", "Rh", "Rh", "Rh", "Rh", "Rh", "Rh", "Rh", "Rh", "Rh", "Rh", "Rh", "Rh", "Rh", "Rh", "Rh", "Rh", "Rh", "Rh", "Rh", "Rh", "Rh", "Rh", "Rh", "Rh", "Rh", "Rh", "Rh", "Rh", "Rh", "Rh", "Rh", "Rh", "Rh", "Rh", "Rh", "Rh", "Rh", "Rh", "Rh", "Rh", "Rh", "Rh", "Rh", "Rh", "Rh", "Rh", "Rh", "Rh", "Rh", "Rh", "Rh", "Rh", "Rh", "Rh", "Rh", "Rh", "Rh", "Rh", "Rh", "Rh"], "positions_A": [[-10.367, 0.388, 24.376], [-8.456, 1.464, 20.343], [-10.355, 2.713, 22.501], [-10.49, 0.285, 18.876], [-8.332, 1.51, 25.902], [-12.381, 4.003, 24.368], [-11.092, 5.245, 20.337], [-12.411, 6.273, 22.541], [-12.182, 3.152, 18.128], [-10.358, 5.182, 25.887], [-8.253, 3.882, 24.297], [-6.334, 5.156, 20.77], [-8.361, 6.241, 22.345], [-8.429, 3.851, 18.27], [-6.237, 5.134, 25.892], [-10.459, 7.51, 24.328], [-8.178, 8.744, 20.738], [-10.386, 9.991, 22.297], [-9.209, 7.415, 18.146], [-8.236, 8.742, 25.871], [-4.238, 3.889, 24.378], [-1.793, 4.342, 19.152], [-4.193, 6.254, 22.172], [-4.773, 4.671, 18.138], [-2.103, 5.074, 25.904], [-6.229, 7.541, 24.332], [-4.134, 8.693, 20.685], [-6.248, 9.974, 22.351], [-6.148, 7.616, 18.993], [-4.184, 8.613, 25.918], [-8.347, 11.048, 24.288], [-5.79, 12.549, 19.118], [-8.303, 13.502, 22.384], [-8.767, 10.731, 18.707], [-6.273, 12.305, 25.887], [0.024, -0.01, 16.619], [-0.735, 3.578, 16.63], [-2.218, 1.474, 16.671], [-3.737, -0.727, 16.559], [-5.217, -2.849, 16.668], [-6.743, -5.039, 16.56], [-1.358, 7.158, 16.567], [-2.878, 5.029, 16.596], [-4.42, 2.833, 16.598], [-5.871, 0.748, 16.571], [-7.452, -1.364, 16.724], [-3.57, 8.526, 16.576], [-5.102, 6.476, 16.576], [-6.625, 4.289, 16.62], [-8.108, 2.091, 16.576], [-8.465, 3.934, 14.681], [-7.089, -3.219, 14.681], [-0.344, 1.788, 14.681], [-1.858, -0.358, 14.681], [-3.372, -2.503, 14.681], [-6.951, 6.08, 14.681], [-7.777, 0.358, 14.681], [-1.032, 5.364, 14.681], [-2.546, 3.219, 14.681], [-4.061, 1.073, 14.681], [-5.575, -1.073, 14.681], [-9.98, 1.788, 14.681], [-3.235, 6.795, 14.681], [-4.749, 4.649, 14.681], [-6.263, 2.503, 14.681], [-6.607, 4.292, 12.764], [-5.231, -2.861, 12.764], [-6.745, -5.007, 12.764], [-10.324, 3.576, 12.764], [-3.579, 8.583, 12.764], [-5.093, 6.437, 12.764], [-5.919, 0.715, 12.764], [-7.433, -1.43, 12.764], [-8.947, -3.576, 12.764], [-2.202, 1.43, 12.764], [-3.716, -0.715, 12.764], [-8.121, 2.146, 12.764], [-9.635, 0.0, 12.764], [-2.891, 5.007, 12.764], [-4.405, 2.861, 12.764], [-4.749, 4.649, 10.821], [-3.372, -2.503, 10.821], [-6.951, 6.08, 10.821], [-8.465, 3.934, 10.821], [-9.98, 1.788, 10.821], [-3.235, 6.795, 10.821], [-4.061, 1.073, 10.821], [-5.575, -1.073, 10.821], [-7.089, -3.219, 10.821], [-8.603, -5.364, 10.821], [-1.858, -0.358, 10.821], [-6.263, 2.503, 10.821], [-7.777, 0.358, 10.821], [-9.291, -1.788, 10.821], [-2.546, 3.219, 10.821], [-2.891, 5.007, 8.888], [-3.579, 8.583, 8.888], [-5.093, 6.437, 8.888], [-6.607, 4.292, 8.888], [-8.121, 2.146, 8.888], [-1.376, 7.152, 8.888], [-2.202, 1.43, 8.888], [-3.716, -0.715, 8.888], [-5.231, -2.861, 8.888], [-6.745, -5.007, 8.888], [0.0, 0.0, 8.888], [-4.405, 2.861, 8.888], [-5.919, 0.715, 8.888], [-7.433, -1.43, 8.888], [-0.688, 3.576, 8.888], [-9.291, -1.788, 7.024], [-9.98, 1.788, 7.024], [-3.235, 6.795, 7.024], [-4.749, 4.649, 7.024], [-6.263, 2.503, 7.024], [-7.777, 0.358, 7.024], [-8.603, -5.364, 7.024], [-1.858, -0.358, 7.024], [-3.372, -2.503, 7.024], [-6.951, 6.08, 7.024], [-8.465, 3.934, 7.024], [-2.546, 3.219, 7.024], [-4.061, 1.073, 7.024], [-5.575, -1.073, 7.024], [-7.089, -3.219, 7.024]]}}], "notes_on_the_results": {"notes": ["in the first cell, the contact's top atoms have rearranged, by up to 0.44 Å over the learned potential's relaxation and DFT's, while the slab's underside was held flat, so the barriers and the step in the vacuum level include any change that this makes in the contact", "in the first cell, the atoms of the sheet's lowest plane lie from 1.50 to 2.12 Å over the contact's top plane, and the barriers are means over places that differ by up to 0.66 eV", "in the second cell, the atoms of the sheet's lowest plane lie from 1.52 to 2.39 Å over the contact's top plane, and the barriers are means over places that differ by up to 0.36 eV", "in the slab's own method the sheet's conduction edge lies at −0.12 eV from the Fermi level, so with 0.1 eV of smearing electrons enter that band and hold the Fermi level there; the electron barrier uses HSE06's edge with its spin–orbit shift, which lies at −0.51 eV from that one", "a negative electron barrier means that there is none, and its size is overstated, by up to 0.51 eV, since in the slab's own method, which has no spin–orbit coupling, that band begins to fill so much later", "a bond in the sheet has changed by over 10%, so the barriers only say where the free sheet's edges would lie"]}, "run_times": ["starting structure from the learned potential PET-MAD, 2 runs (110 to 125 atoms): 191 to 198 s each on 16 vCPUs (AMD EPYC).", "r²SCAN+rVV10 relaxation in our DFT code, 2 runs (110 to 125 atoms): 1,092 to 3,628 s each on 60 vCPUs (Intel Xeon).", "r²SCAN+rVV10 single point in our DFT code, 2 runs (110 to 125 atoms): 245 to 310 s each on 60 vCPUs (AMD EPYC, Intel Xeon).", "r²SCAN+rVV10 single points on the whole and its two parts in our DFT code, 2 runs (110 to 125 atoms): 378 to 451 s each on 60 vCPUs (AMD EPYC, Intel Xeon).", "HSE06 run on the free sheet of Bi₂Se₃ for its spin–orbit shifts, without the coupling, started from r²SCAN, in our DFT code (5 atoms): 58 s on 16 vCPUs (Intel Xeon).", "HSE06 run on the free sheet of Bi₂Se₃ for its spin–orbit shifts, with the coupling, started from r²SCAN, in our DFT code (5 atoms): 725 s on 16 vCPUs (Intel Xeon)."]}